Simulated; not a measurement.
{"series": "Capture at the levels of Al_Si–Sc_Si in 4H-SiC", "what_changes": "the charge", "about": "These values are gathered from the members' own records, and the series may have further members that aren't given here. A pair of members is compared in the methods that have both. The methods disagree on it if two put it in opposite orders, each by more than any stated margin, and it's otherwise too close to tell if one is within that margin. Signs are counted likewise. A percentage is null where the mean size is within the margin. Agreement between methods doesn't show that they're right.", "quantities": [{"quantity": "the level above the valence band, in eV", "methods_and_checks": ["DFT, in supercells of 120 to 224 sites, with the screened hybrid HSE06, r²SCAN with 1/ε∞ of exact exchange (DD-r²SCAN), the middle-range hybrid HISS and plain r²SCAN. Each has its own band edges and its own curves, along the line between the two charges' minima. A small v is a vacancy. HSE06's levels passed their lab check, missing 55 measured ones, mostly in Si, Ge and GaN, by 0.13 eV on average (10% of the gap), while HISS's and r²SCAN's failed it. HSE06's differences within a host missed by 0.14 eV, nearly their own mean size, its only three in oxides were about 0.4 eV too shallow, and no gate oxide or silicon nitride was checked."], "members": [{"member": "(0/-1)", "note": "It lies on the hexagonal site of Si and the quasi-cubic site of Si. Its own record has further notes.", "HSE06": 0.35, "DD-r²SCAN": 0.51, "HISS": 0.57, "r²SCAN": 0.13}, {"member": "(-1/-2)", "note": "It lies on the hexagonal site of Si and the quasi-cubic site of Si. Its own record has further notes.", "HSE06": 1.16, "DD-r²SCAN": 1.33, "HISS": 1.44, "r²SCAN": 0.88}], "agreement": {"margin": 0.03, "all methods": {"on_each_member's_sign": {"disagree": 0}, "on_each_pair's_order": {"disagree": 0}}, "DD-r²SCAN against HSE06": {"on_each_member's_sign": {"disagree": 0}, "on_each_pair's_order": {"disagree": 0}, "mean_difference": 0.165, "mean_absolute_difference_as_percent_of_the_mean_size": 21.9, "mean_absolute_difference_in_changes_between_members_as_percent_of_their_mean_size": 1.2}, "HISS against HSE06": {"on_each_member's_sign": {"disagree": 0}, "on_each_pair's_order": {"disagree": 0}, "mean_difference": 0.25, "mean_absolute_difference_as_percent_of_the_mean_size": 33.1, "mean_absolute_difference_in_changes_between_members_as_percent_of_their_mean_size": 7.4}, "r²SCAN against HSE06": {"on_each_member's_sign": {"disagree": 0}, "on_each_pair's_order": {"disagree": 0}, "mean_difference": -0.25, "mean_absolute_difference_as_percent_of_the_mean_size": 33.1, "mean_absolute_difference_in_changes_between_members_as_percent_of_their_mean_size": 7.4}}}, {"quantity": "the mean of the two charges' relaxation energies, in eV", "methods_and_checks": ["DFT, in supercells of 120 to 224 sites, with the screened hybrid HSE06, r²SCAN with 1/ε∞ of exact exchange (DD-r²SCAN), the middle-range hybrid HISS and plain r²SCAN. Each has its own band edges and its own curves, along the line between the two charges' minima. A small v is a vacancy. These missed their lab check: 20 in HSE06, mostly in GaN, were too large by 0.17 eV on average (53% of their mean), as an offset and not a factor, though changes within a host were good to 28%."], "members": [{"member": "(0/-1)", "note": "It lies on the hexagonal site of Si and the quasi-cubic site of Si. Its own record has further notes. In HSE06, DD-r²SCAN and HISS Al_Si–Sc_Si(-1) changes its electronic state on the way to the conduction band, probably as its remaining hole hops to the carrier's atom.", "HSE06": 0.35, "DD-r²SCAN": 0.39, "HISS": 0.49, "r²SCAN": 0.14}, {"member": "(-1/-2)", "note": "It lies on the hexagonal site of Si and the quasi-cubic site of Si. Its own record has further notes.", "HSE06": 0.43, "DD-r²SCAN": 0.45, "HISS": 0.52, "r²SCAN": 0.34}], "agreement": {"margin": 0.03, "all methods": {"on_each_member's_sign": {"disagree": 0}, "on_each_pair's_order": {"agree": 0, "disagree": 0}}, "DD-r²SCAN against HSE06": {"on_each_member's_sign": {"disagree": 0}, "on_each_pair's_order": {"disagree": 0}, "mean_difference": 0.03, "mean_absolute_difference_as_percent_of_the_mean_size": 7.7, "mean_absolute_difference_in_changes_between_members_as_percent_of_their_mean_size": 25.0}, "HISS against HSE06": {"on_each_member's_sign": {"disagree": 0}, "on_each_pair's_order": {"agree": 0, "disagree": 0}, "mean_difference": 0.115, "mean_absolute_difference_as_percent_of_the_mean_size": 29.5, "mean_absolute_difference_in_changes_between_members_as_percent_of_their_mean_size": 62.5}, "r²SCAN against HSE06": {"on_each_member's_sign": {"disagree": 0}, "on_each_pair's_order": {"disagree": 0}, "mean_difference": -0.15, "mean_absolute_difference_as_percent_of_the_mean_size": 38.5, "mean_absolute_difference_in_changes_between_members_as_percent_of_their_mean_size": 150.0}}}, {"quantity": "the classical barrier to capturing a hole, in eV, where the level is in the gap and the curves give one under 2.5", "methods_and_checks": ["DFT, in supercells of 120 to 224 sites, with the screened hybrid HSE06, r²SCAN with 1/ε∞ of exact exchange (DD-r²SCAN), the middle-range hybrid HISS and plain r²SCAN. Each has its own band edges and its own curves, along the line between the two charges' minima. A small v is a vacancy. These missed their lab check: half of 16 in HSE06 were 0.12 to 2.3 eV where the measured activation energy is under 0.09, so a high one doesn't show that the real capture is slow."], "members": [{"member": "(0/-1)", "note": "It lies on the hexagonal site of Si and the quasi-cubic site of Si. Its own record has further notes. HSE06's, DD-r²SCAN's and HISS's rest on an extended curve.", "HSE06": 0.0, "DD-r²SCAN": 0.02, "HISS": 0.01, "r²SCAN": 0.0}, {"member": "(-1/-2)", "note": "It lies on the hexagonal site of Si and the quasi-cubic site of Si. Its own record has further notes. HSE06's and DD-r²SCAN's rest on an extended curve."}]}]}